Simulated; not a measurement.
{"formula": "YFePdGe2", "space_group": "I-4m2", "property": "electric field gradients and quadrupole couplings", "method": {"name": "r²SCAN", "program": "our DFT code", "known_error": "In our tests on 74 crystals, none a known magnet or with a U, 83 quadrupole couplings lay typically 10% from the measured ones, but small ones can be far off, and in four salts with nearly degenerate d orbitals Fe's Mössbauer splittings were mostly 1.6 to 3 times too large."}, "notes": ["The gradients are for atoms at rest. Vzz is the tensor's principal value of largest size. A coupling is the size of eQVzz/h, for the isotope's tabulated quadrupole moment Q (Stone, IAEA, INDC(NDS)-0833, 2021).", "The gradient at Pd is what is left of large parts that cancel. In our repeats of gradients over 0.3 × 10²¹ V/m² that passed our other checks, our DFT code's and VASP's sizes differed by over a quarter at 3 of 36 sites of Pd and 12 of 55 of Pt.", "The gradients are those of the magnetic state, whose order, uneven filling of the orbitals or slight distortion can give a site a gradient or an asymmetry that the structure's symmetry forbids. Where it makes a site's atoms differ, the largest is given. An NQR line leaves out the hyperfine field of that order, which would split it.", "The remaining notes are on the crystal's structure and ground state.", "r²SCAN puts the magnetic metals Cr, Fe and Co too low in energy beside many of their compounds, so one that has been made can seem unstable, most of all where that element is among its competing phases.", "r²SCAN can give a metal moments that are too large, or that the real one lacks, and can choose the wrong order."], "caution": "Some of these results are doubtful; see the notes after them.", "structure": {"cell": {"a": 4.116, "c": 10.39}, "sites": [["Y", "2a", 0, 0, 0], ["Fe", "2c", 0, 0.5, 0.25], ["Pd", "2d", 0, 0.5, 0.75], ["Ge", "4e", 0, 0, 0.3814]], "relaxed_in": "r²SCAN", "starting_structure": "a calculated one from the Open Quantum Materials Database"}, "values": {"sites": {"Y": {"Vzz_1e21_V_per_m2": -1.58, "asymmetry": 0.26}, "Fe": {"Vzz_1e21_V_per_m2": -3.96, "asymmetry": 0.31}, "Pd": {"Vzz_1e21_V_per_m2": 1.33, "asymmetry": 0.35, "isotope": "105Pd", "quadrupole_coupling_size_MHz": 21.3, "highest_NQR_line_MHz": 6.24}, "Ge": {"Vzz_1e21_V_per_m2": 5.33, "asymmetry": 0.67, "Vzz_axis": "along c (towards a neighbouring Ge)", "isotope": "73Ge", "quadrupole_coupling_size_MHz": 25.3, "highest_NQR_line_MHz": 4.05}}}, "ground_state": {"method": "r²SCAN", "program": "our DFT code", "energy_above_hull_meV_per_atom": 36, "magnetic_order": "antiferromagnetic"}, "notes_on_the_results": {"notes": ["By Löwdin's projections, Ge's p orbital along the axis of Vzz holds 0.96 electrons, and the two across it 1.14 each on average. These counts move charge from anions to cations, so they compare only between sites with like neighbours, and to about 0.03 electron. In our tests an imbalance of under 0.2 electron followed the gradient poorly.", "At Y, Fe and Pd, a coarser mesh of k-points may change the gradient by up to a quarter, or by 0.04 × 10²¹ V/m² where it is small.", "The remaining notes are on the crystal's structure and ground state.", "In its magnetic order, a distortion strains the crystal by up to 0.4%, which is averaged out in the structure that is given."]}, "run_times": {"this_property": ["Our DFT code, r²SCAN single point with electric field gradients, 2 runs (10 atoms, spin-polarised): 1.9 min (1,152 k-points) and 3.5 min (2,352 k-points) on 16 vCPUs (AMD EPYC).", "Our DFT code, r²SCAN single point (10 atoms, 560 k-points, spin-polarised): 42 s on 16 vCPUs (AMD EPYC).", "Together these used 99 vCPU-minutes."]}}